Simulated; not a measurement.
{"step": "Rh(CH2CHCH2)(CO)2* → Rh(CH2CHCH)(CO)2* + H*", "covered_by": "CH2CHCH2*, 6 in the cell, or 3.8 a nm²", "face": "MnP-type RhSi(011)", "about": "Part of a network of reactions for the thermal atomic layer deposition of RhSi on itself. The slab was cut from the crystal at rev-vdW-DF2's lattice (a = 5.570, b = 3.107, c = 6.393 Å), and is 7.0 Å thick, with its lowest 50% of atoms held and Si outermost. In rev-vdW-DF2 it had the lowest surface energy of 38 endings of 9 low-index faces that aren't polar, each in its smallest cell, at chemical potentials midway between those of the film's equilibria with its two neighbouring solids. In rev-vdW-DF2's tests of this slab with Cl, CO and an adatom, a finer k-mesh than the energies' moved an energy of adsorption by up to 0.02 eV (1.2%), and more held layers by 0.05 eV (3.8%), where the percentages are of those energies' mean size. The film is taken to be this form of the crystal, though it may grow in another, or be amorphous.", "method": "Plane-wave PAW DFT in our DFT code. rev-vdW-DF2 made the structures and vibrations, from starts that learned potentials proposed, and r²SCAN+rVV10, optB88-vdW and RPBE are single points on those structures. optB88-vdW is close kin to rev-vdW-DF2, so their agreement shows little. RPBE has no dispersion, so it binds large fragments too weakly, to the slab and to each other. A star marks what is adsorbed. Energies are electronic, with no zero-point energy unless they say so. PET-MAD ran with D3 dispersion. The slab is Rh48Si48, with its lowest 48 atoms held, in a cell of 1.58 nm² by 25 Å, with a dipole correction. Its k-mesh is 2×2 shifted for structures and 2×2 shifted for energies, which are extrapolated from a Gaussian smearing of 0.2 eV. Each energy had a search for lower electronic states. rev-vdW-DF2's also tested for a magnet, and the other methods have spin only where it found one. In a bond or a structure the slab's atoms are marked (s) and the layer's (l), and z is from the slab's highest atom under the layer alone. Atoms count as bonded within 1.22 times the sum of their covalent radii plus 0.1 Å, and hollows of different stacking aren't told apart. Wavenumbers are with the slab held still, so by the reduced mass the stretch of a bond to one of its atoms is too low, by up to about half where that atom is much the lighter. The layer is held still too, so the stretch of a heavy atom's bond to one of its light atoms can be several times too low. The layer's copies are spectators, and whatever the equation names is added to them. Every structure has that same count, which stay whole on the slab but are arranged anew, and its energy is taken against the layer alone, as its own search arranged it, which needn't be the lowest way. What is added can squeeze the spectators into the rest of a small cell, which can cost more than on a wide face at this coverage. Only a metal atom that is added, bare or in a complex, may bond to spectators, and not if one of its ligands is their like. Any other bond to one counts as another species, and so as another step. Whether such a layer would form, or last at a process's temperature, isn't tested here. Each reactant and product is at its lowest found, in a cell of its own with the whole layer. But Rh(CH2CHCH2)(CO)2* was sought by landing the free molecule, so a lower form may lie behind a barrier. A path may pass through such a form, and the values still count from the given one.", "the_layer_alone_in_rev-vdW-DF2": {"copies_by_their_bonds": {"C to 1 Rh (×2); C to 1 Si": 3, "C to 1 Si": 2, "C to 1 Rh; C to 1 Si (×2)": 1}}, "search": "The learned potential PET-MAD began 18 scans and 40 guesses with the bonds half made, tried tops in 64 further arrangements of the spectators, and refined the lowest. Another search began from a low pose of Rh(CH2CHCH2)(CO)2* that DFT had relaxed, and DFT also tried pulling that apart. DFT tried only the lowest few paths, and a lower one may exist. Moves between sites, of the spectators too, are taken to be faster than the step.", "known_errors": ["Against 15 barriers of small molecules on Ru, Rh, Ir and NiAl, derived from measurements (three are those of functionals that match molecular beams, one of them RPBE), the mean absolute error was 0.41 eV (46% of the mean size) in rev-vdW-DF2, 0.50 (55%) in r²SCAN+rVV10, 0.35 (39%) in optB88-vdW and 0.16 (18%) in RPBE. On average rev-vdW-DF2 put the 7 from the gas 0.56 eV (77%) too low, the 5 splittings on the surface 0.29 eV (31%) too low and the 3 recombinations 0.28 eV (22%) too high. In rev-vdW-DF2, 29 differences between them of over 0.2 eV (0.87 on average) were 58% off, and 86% had the right sign. So rev-vdW-DF2 missed our pass mark (0.2 eV and 25%, with differences under 50% off and 85% right in sign). RPBE met it. Trends between faces are barely tested. No measured case had a halogen, a precursor or a large ligand, or was on Mo or a silicide.", "In all 26 whole reactions that were checked against tabulated enthalpies (of metal halides, carbonyls and RuO₄), all four methods put the way from the gaseous precursor to the film too far uphill, by a mean 1.6 to 1.9 eV a molecule (47% to 57% of the mean size). Their spread doesn't show this error, and how it's shared among the steps is unknown.", "That check is of clean faces. Among spectators only two values were checked, water's binding among O on Ru and CO's barrier to burning among O on Rh (with 0.44 of a layer, against the measured 0.5), and the mean absolute error was 0.18 eV (20% of the mean size) in rev-vdW-DF2, 0.33 (37%) in r²SCAN+rVV10, 0.18 (21%) in optB88-vdW and 0.27 (30%) in RPBE. These are too few for a pass.", "A lower arrangement may exist. A fragment that is no step's reactant has seldom had such a start.", "Of 161 random states and tops on covered faces, a search twice as long from another seed found one lower by over 0.1 eV for 29 (18%), by 1.12 eV at most, and only a higher one for 25. It found one for 1 of the 2 that had none.", "In 14 random cases with no spin in the narrower cells, VASP's r²SCAN+rVV10 gave the saddles' heights over their two ends within 0.008 eV of this program's on average (1.0% of their mean size), and 0.04 eV at worst."], "outcome": "The top is a saddle that was converged on DFT's forces, with a negative curvature along its mode. DFT relaxations from its two sides gave the structures before and after it. Those could stop at 0.05 eV/Å, so either may be a shelf and no true minimum.", "top_above_the_reactants_eV": {"covered": {"rev-vdW-DF2": 1.3, "r²SCAN+rVV10": 1.44, "optB88-vdW": 1.33, "RPBE": 0.97, "range": "0.47 eV, 37% of their mean size (0.14 eV without RPBE)"}}, "top_above_the_free_molecule_eV": {"covered": {"rev-vdW-DF2": -0.42, "r²SCAN+rVV10": -0.69, "optB88-vdW": -0.3, "RPBE": 2.09, "range": "2.78 eV, 318% of their mean size (0.39 eV without RPBE)", "signs": "differ, but only by RPBE's"}}, "rates": {"about": "By transition-state theory, at kT/h over the highest in free energy of the top and the two sides, with no tunnelling, diffusion or count of equivalent paths. Where two fragments meet, a constant is per site, and is to be multiplied by both coverages. The adsorbate's atoms vibrate harmonically on a rigid slab, with imaginary modes and those under 50 cm⁻¹ raised to that, which understates the entropy of what is loosely bound. They leave out the layer's own vibrations and the entropy of its arrangements. The products apart have no energy here, so no rise to them is counted.", "°C": [200, 300, 400], "forward": {"rev-vdW-DF2_zero_point_change_to_the_top_eV": -0.19, "rev-vdW-DF2_prefactor_over_the_top_at_300_°C_per_s": "1.4e+14", "log10_rate_constant_per_s": {"rev-vdW-DF2": [2.2, 4.4, 6.0], "r²SCAN+rVV10": [0.7, 3.1, 4.9], "optB88-vdW": [1.9, 4.1, 5.7], "RPBE": [5.8, 7.3, 8.5], "range": [5.1, 4.2, 3.6], "range_without_RPBE": [1.5, 1.3, 1.1]}}, "from_the_gas": {"about": "Of an ideal gas that is trapped at every collision, and then either leaves or takes this step, on 15 sites a nm². It assumes a free way to where the path begins, which may be a ready hole in the layer, so the real chance may be orders of magnitude lower.", "collisions_per_site_and_s_at_10_Pa": [5700.0, 5200.0, 4800.0], "log10_chance_per_collision_if_the_way_in_is_free": {"rev-vdW-DF2": [-1.7, -2.5, -3.1], "r²SCAN+rVV10": [0.0, -0.4, -1.1], "optB88-vdW": [-3.0, -3.6, -4.0], "RPBE": [-28.4, -24.6, -21.8], "range": [28.4, 24.2, 20.7], "range_without_RPBE": [3.0, 3.2, 2.9]}}}, "in_rev-vdW-DF2": {"apart": {"Rh(CH2CHCH2)(CO)2*": "Rh to 4 Rh and 2 Si; C to 1 Si; C to 1 Rh (×2)"}, "along_the_path": {"before": {"eV_against_the_top_on_the_structures_mesh": -0.85, "parting_C2–H4_Å": 1.14, "bonded": "Rh to 4 Rh and 2 Si; C to 1 Si; C to 1 Rh (×2)"}, "top": {"eV_against_the_top_on_the_structures_mesh": 0.0, "parting_C2–H4_Å": 1.77, "bonded": "Rh to 4 Rh and 2 Si; C to 1 Si; C to 1 Rh (×2)"}, "after": {"eV_against_the_top_on_the_structures_mesh": -0.31, "parting_C2–H4_Å": 2.3, "bonded": "Rh to 4 Rh and 2 Si; C to 1 Si; H to 1 Rh; C to 1 Rh (×2)"}}, "at_the_top": {"bonds_to_the_slab_Å": {"Rh1–Si(s)": [2.39, 2.4], "Rh1–Rh(s)": [2.7, 2.71, 2.75, 2.9], "C2–Si(s)": [1.89], "C10–Rh(s)": [2.16], "C12–Rh(s)": [2.04]}, "own_bonds_Å": {"Rh1–C2": 2.32, "Rh1–H4": 1.61, "C2–C5": 1.46, "C5–C7": 1.35, "Rh1–C10": 1.98, "C10–O11": 1.18, "Rh1–C12": 2.01, "C12–O13": 1.18}, "bader_charge_e": -1.43, "bader_charges_e": {"Rh1": -0.03, "C2": -0.76, "C5": -0.01, "C7": -0.06, "C10": 0.78, "O11": -1.13, "C12": 0.81, "O13": -1.11}, "work_function_eV": {"the_layer_alone": 4.11, "with_it": 4.39}, "wavenumbers_cm-1": "725i 59 81 108 139 163 182 189 212 234 244 277 287 344 367 384 409 462 465 490 574 650 671 867 933 976 1024 1135 1221 1283 1403 1580 1778 1793 1909 3010 3042 3052 3132", "to_the_nearest_spectators_Å": ["H4–H(l) 1.94", "O11–H(l) 2.14", "C5–H(l) 2.18"]}}, "notes": ["In RPBE the reactant lies above the free molecule at this structure, so barriers and rates from that state mean little there."], "doubts": ["The barrier to getting through the layer from the gas has no estimate here, and may be what limits this step."], "run_times": ["a search for a fragment's layers with the learned potential PET-MAD (208 atoms): 9,397 s on 16 vCPUs (AMD EPYC).", "anneals by molecular dynamics, and relaxations with a learned potential, and not DFT (144 atoms): 62 s on one shared H100.", "relaxations with a learned potential, and not DFT (144 atoms): 2 s on one shared H100.", "rev-vdW-DF2 relaxation of a slab in our DFT code, 5 runs (144 atoms): 214 to 568 s each on 16 vCPUs (AMD EPYC, Intel Xeon).", "rev-vdW-DF2 single point on a slab in our DFT code, with a search for lower electronic states, 3 runs (144 to 157 atoms): 33 to 558 s each on 16 vCPUs (AMD EPYC, Intel Xeon).", "a search for a fragment's poses with the learned potential PET-MAD (109 atoms): 1,769 s on 16 vCPUs (AMD EPYC).", "a search for a step's saddles with the learned potential PET-MAD, 3 runs (109 to 157 atoms): 1,468 to 6,210 s each on 16 vCPUs (AMD EPYC, Intel Xeon).", "a search for a fragment's poses among spectators with the learned potential PET-MAD (157 atoms): 2,795 s on 16 vCPUs (AMD EPYC).", "rev-vdW-DF2 search for a saddle and its ends in our DFT code, with the learned potential PET-MAD choosing the steps, 3 runs (157 atoms): 1,782 to 2,360 s each on 16 vCPUs (Intel Xeon).", "r²SCAN+rVV10 single point on a slab in our DFT code, with a search for lower electronic states, 2 runs (144 to 157 atoms): 289 to 297 s each on 16 vCPUs (AMD EPYC, Intel Xeon).", "optB88-vdW single point on a slab in our DFT code, with a search for lower electronic states, 2 runs (144 to 157 atoms): 72 to 112 s each on 16 vCPUs (AMD EPYC, Intel Xeon).", "RPBE single point on a slab in our DFT code, with a search for lower electronic states, 2 runs (144 to 157 atoms): 48 to 68 s each on 16 vCPUs (AMD EPYC, Intel Xeon).", "rev-vdW-DF2 force constants of an adsorbate by finite differences in our DFT code, 3 runs (157 atoms): 1,020 to 2,047 s each on 16 vCPUs (Intel Xeon)."]}